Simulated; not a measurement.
{"formula": "CuFeCr4S8", "space_group": "F-43m", "property": "thermal expansion", "method": {"name": "the quasi-harmonic approximation to first order (Grüneisen's relation), by finite displacements in r²SCAN", "program": "The DFT code for the forces and stresses, with our own scripts for the phonons and their sums", "known_error": "In our test of r²SCAN on 31 insulators without moments, mostly simple and all bonded in three dimensions, the mean coefficient near 300 K was typically 9% from the measured one, and nine in ten were within 20%."}, "notes": ["The phonons are frozen waves at 3 special wavevectors, in supercells of up to 56 atoms, with the crystal pulled and pushed by up to 0.8%.", "The modes and the stiffness are kept as at 0 K, so above 300 K a real crystal's coefficient usually rises further than these do.", "The full quasi-harmonic approximation, which lets the crystal soften as it swells and here, as a simplification, takes each frequency as a straight line in the strain, is no surer than the first order.", "The listed modes are at the volume of 0 K, and their Grüneisen parameters are for pressure from all sides. A single mode's is less sure than a group's, above all at a low frequency.", "Left out are defects, melting and other changes of phase, and any anharmonicity beyond the modes' shift with strain.", "The spins are held in their order of 0 K at every temperature, so the change of volume as that order is lost, as in Invar, is left out too, as is their heat capacity.", "A mean coefficient is over the directions, and at one temperature unless a range is named. The bulk moduli are Reuss's bound. Those at 0 and 300 K are the static lattice's at those temperatures' volumes, so they have only the softening that comes from swelling. The modes are grouped by frequency, and their Grüneisen parameters are weighted by heat capacity. Those, the thermal pressures and any compliances are at the volume of 0 K with zero-point motion, and the mean coefficient is the thermal pressure over three times the modulus there.", "Wavevectors q are in the reciprocal axes of the conventional cell.", "The remaining notes are on the crystal's structure and ground state.", "r²SCAN's large moments can open a gap in a chalcogenide or pnictide of Fe, Co or Ni that is really a metal, as FeSe is, though a real gap may also be over twice as wide.", "r²SCAN can choose the wrong magnetic order, or give one to a crystal that really has none."], "structure": {"cell": {"a": 9.907}, "sites": [["Cu", "4a", 0, 0, 0], ["Fe", "4c", 0.25, 0.25, 0.25], ["Cr", "16e", 0.6272, 0.6272, 0.6272], ["S", "16e", 0.3826, 0.3826, 0.3826], ["S", "16e", 0.8669, 0.8669, 0.8669]], "relaxed_in": "r²SCAN", "starting_structure": "a measured one from the Crystallography Open Database"}, "values": {"mean_linear_expansion_at_300_K_1e-6_per_K": 8.1, "mean_linear_expansion_by_temperature_1e-6_per_K": {"100 K": 3.3, "200 K": 6.9, "300 K": 8.1, "400 K": 8.7, "500 K": 8.9, "700 K": 9.2, "1000 K": 9.3, "1300 K": 9.3}, "mean_linear_expansion_from_300_to_1000_K_1e-6_per_K": 9.0, "fully_quasi_harmonic_expansion_at_300_K_1e-6_per_K": 8.4, "mean_gruneisen_parameter_at_300_K": 1.08, "mean_frequency_by_third_of_the_modes_cm-1": {"lowest": 136, "middle": 258, "highest": 337}, "gruneisen_parameter_by_third_of_the_modes": {"lowest": 0.7, "middle": 1.2, "highest": 1.5}, "part_of_mean_expansion_by_third_of_the_modes_1e-6_per_K": {"lowest": 1.8, "middle": 3.0, "highest": 3.4}, "thermal_pressure_at_300_K_MPa_per_K": 2.3, "zero_point_swelling_percent_of_volume": 0.55, "volume_at_300_K_Å3_per_atom": 17.53, "density_at_300_K_g_per_cm3": 3.95, "static_bulk_modulus_GPa": 95, "bulk_modulus_at_0_K_GPa": 93, "bulk_modulus_at_300_K_GPa": 92, "heat_capacity_at_constant_pressure_at_300_K_J_per_K_mol_atoms": 22.3, "specific_heat_at_300_K_J_per_g_K": 0.534, "calculated_wavevectors": [{"at": "q = (1/2, 0, 0)", "percent_of_zone": 25.0, "modes_as_cm-1_and_gruneisen_parameter": [[57, 0.1], [57, 0.1], [96, 1.4], [123, 1.0], [123, 1.0], [125, 1.6], [132, 0.4], [132, 0.4], [147, 0.1], [148, 0.3], [158, 0.6], [158, 0.6], [191, 0.34], [202, 0.63], [220, 1.28], [220, 1.28], [231, 0.94], [237, 1.16], [247, 1.52], [247, 1.52], [248, 1.17], [253, 0.93], [264, 1.14], [282, 1.24], [282, 1.24], [297, 1.29], [298, 1.19], [298, 1.19], [300, 1.35], [302, 1.46], [305, 1.12], [316, 1.17], [316, 1.17], [321, 1.27], [342, 1.96], [342, 1.96], [352, 1.58], [353, 1.58], [353, 1.58], [360, 1.63], [372, 1.79], [379, 1.48]]}, {"at": "q = (1/2, 1/2, 0)", "percent_of_zone": 50.0, "modes_as_cm-1_and_gruneisen_parameter": [[74, 0.2], [80, 0.2], [107, 0.4], [117, 0.9], [119, 1.8], [127, 0.5], [135, 0.9], [141, 0.2], [145, 1.0], [147, 0.6], [156, 0.4], [177, 0.75], [185, 0.54], [195, 0.93], [211, 0.77], [220, 1.09], [224, 0.75], [240, 1.32], [243, 1.0], [246, 1.17], [252, 1.3], [259, 1.54], [262, 1.29], [280, 1.22], [283, 1.24], [291, 1.28], [298, 1.24], [299, 1.39], [303, 1.26], [304, 1.35], [308, 1.14], [315, 1.11], [318, 1.11], [325, 1.29], [344, 1.91], [344, 1.99], [346, 1.72], [347, 1.7], [355, 1.58], [364, 1.58], [372, 1.75], [378, 1.47]]}, {"at": "W", "percent_of_zone": 25.0, "modes_as_cm-1_and_gruneisen_parameter": [[102, 0.6], [102, 0.6], [108, 0.3], [110, -0.1], [123, 0.4], [126, 0.8], [128, 1.6], [134, 1.2], [153, 0.4], [159, 0.3], [175, 1.45], [179, 1.26], [190, 0.42], [191, 0.66], [197, 0.35], [198, 1.16], [223, 0.88], [232, 0.66], [243, 1.28], [250, 1.12], [256, 1.49], [258, 1.41], [263, 1.46], [280, 1.23], [283, 1.24], [294, 1.33], [298, 1.3], [300, 1.25], [301, 1.33], [303, 1.22], [310, 1.21], [317, 1.06], [321, 1.06], [334, 1.15], [341, 2.08], [342, 1.73], [345, 1.71], [346, 1.98], [360, 1.45], [361, 1.77], [368, 1.51], [370, 1.8]]}]}, "measured": ["Measured: volume 17.36 Å³/atom (diffraction)."], "ground_state": {"method": "r²SCAN", "program": "dft", "energy_above_hull_meV_per_atom": 0, "magnetic_order": "ferrimagnetic"}, "notes_on_the_results": {"notes": ["As a check, a set that samples the zone more coarsely (one special wavevector, in a supercell of 28 atoms) gives a mean coefficient of 8.1 × 10⁻⁶/K and a mean Grüneisen parameter of 1.07, both at 300 K. Both sets were chosen by the learned potential PET-OMat, which gives 5.2 × 10⁻⁶/K for the mean coefficient at 300 K, on a structure that the potential relaxed and DFT didn't.", "In the coarser set of wavevectors, the Grüneisen parameters of the groups of modes differ by up to 0.02, and their mean frequencies by up to 1%.", "Modes with a negative Grüneisen parameter cancel under 1% of what the rest adds to the mean coefficient. In the coarser set that share is 1%.", "In DFT the crystal has no imaginary mode at the wavevectors that were calculated for these numbers, near the volume that zero-point motion gives it. The electrons are smeared by 0.25 eV, which can hide an instability that comes from states near the Fermi level. The crystal is stable throughout the zone in the learned potential PET-OMat, on a structure that the potential relaxed and DFT didn't.", "A separate calculation of its harmonic spectrum, by frozen waves, found no imaginary mode at its own wavevectors."]}, "run_times": {"this_property": ["The learned potential PET-OMat, relaxation, and quasi-harmonic phonons in supercells (14-atom unit cell): 64 s on 4 vCPUs (AMD EPYC).", "r²SCAN single point (14 atoms, 6×6×6 k-mesh, spin-polarised): 39 s on 4 vCPUs (AMD EPYC).", "r²SCAN single point, 11 runs (14 atoms, 6×6×6 k-mesh, spin-polarised): 29 to 39 s each on 4 vCPUs (AMD EPYC), summing to 6.3 min.", "r²SCAN single point, 74 runs (spin-polarised): from 33 s (28 atoms, 60 k-points) to 4.8 min (56 atoms, 36 k-points) on 16 vCPUs, summing to 2.4 h.", "Together these used 38 vCPU-hours."]}}